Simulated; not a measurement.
{"formula": "Ni2CoSe4", "space_group": "P-1", "property": "electric field gradients and quadrupole couplings", "method": {"name": "r²SCAN", "program": "our DFT code", "known_error": "In our tests on 74 crystals, none a known magnet or with a U, 83 quadrupole couplings lay typically 10% from the measured ones, but small ones can be far off, and in four salts with nearly degenerate d orbitals Fe's Mössbauer splittings were mostly 1.6 to 3 times too large."}, "notes": ["The gradients are for atoms at rest. Vzz is the tensor's principal value of largest size. A coupling is the size of eQVzz/h, for the isotope's tabulated quadrupole moment Q (Stone, IAEA, INDC(NDS)-0833, 2021). A site's number counts its element's sites in the structure's order.", "The gradient at Ni is less sure than the known error says. In our repeats of gradients over 0.3 × 10²¹ V/m² that passed our other checks, our DFT code's and VASP's sizes differed by over a quarter at 17 of 48 sites of Ni and 12 of 44 of Ir, against 4% of all others.", "The gradients are those of the magnetic state, whose order, uneven filling of the orbitals or slight distortion can give a site a gradient or an asymmetry that the structure's symmetry forbids. Where it makes a site's atoms differ, the largest is given. An NQR line leaves out the hyperfine field of that order, which would split it.", "The remaining notes are on the crystal's structure and ground state.", "Without a U, r²SCAN can turn an insulating sulfide or selenide with moments into a metal, as r²SCAN did GaV₄S₈ in our tests, though most such metals had no gap in HSE06 either."], "caution": "Some of these results are doubtful; see the notes after them.", "values": {"sites": {"Ni": {"Vzz_1e21_V_per_m2": -2.67, "asymmetry": 0.88, "isotope": "61Ni", "quadrupole_coupling_size_MHz": 10.5, "highest_NQR_line_MHz": 5.87}, "Co": {"Vzz_1e21_V_per_m2": -1.17, "asymmetry": 0.89, "Vzz_axis": "at 51° to its shortest bond (to Se)", "isotope": "59Co", "quadrupole_coupling_size_MHz": 11.9, "highest_NQR_line_MHz": 2.33}, "Se1": {"Vzz_1e21_V_per_m2": 7.08, "asymmetry": 0.41}, "Se2": {"Vzz_1e21_V_per_m2": 10.1, "asymmetry": 0.82}}}, "structure": {"cell": {"a": 3.742, "b": 5.988, "c": 6.029, "alpha": 64.01, "beta": 86.16, "gamma": 76.96}, "sites": [["Ni", "2i", 0.3552, 0.449, 0.3089], ["Co", "1a", 0, 0, 0], ["Se", "2i", 0.0904, 0.7594, 0.4455], ["Se", "2i", 0.4142, 0.2451, 0.0397]], "relaxed_in": "r²SCAN", "starting_structure": "a calculated one from the Alexandria database"}, "ground_state": {"method": "r²SCAN", "program": "our DFT code", "energy_above_hull_meV_per_atom": 70, "magnetic_order": "antiferromagnetic"}, "notes_on_the_results": {"notes": ["By Löwdin's projections, Co's d orbitals hold 7.85 electrons, and dxy + dx²−y² − (dxz + dyz)/2 − dz² is +0.01, with z along the axis of Vzz. These counts move charge from anions to cations, so they compare only between sites with like neighbours, and to about 0.03 electron. A positive imbalance makes Vzz more positive, but uneven p orbitals, which aren't counted, often outweigh it.", "At Ni, Se1 and Se2, a coarser mesh of k-points may change the gradient by up to a quarter, or by 0.04 × 10²¹ V/m² where it is small.", "Where the asymmetry is near 1, Vzz's sign and axis say little.", "The remaining notes are on the crystal's structure and ground state.", "The crystal lies 70 meV per atom above another structure of this formula, one built by analogy with a form of Ni₂CoS₄, in space group Imma.", "DFT often gives a metal weak moments that the real one lacks, so this one's may not be real."]}, "run_times": {"this_property": ["Our DFT code, r²SCAN single point with electric field gradients, 2 runs (14 atoms, spin-polarised): 2.9 min (432 k-points) and 4.6 min (880 k-points) on 16 vCPUs (Intel Xeon).", "Our DFT code, r²SCAN single point (14 atoms, 432 k-points, spin-polarised): 2.8 min on 16 vCPUs (Intel Xeon).", "Together these used 2.7 vCPU-hours."]}}